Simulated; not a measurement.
{"formula": "InSnVF6", "space_group": "P1", "property": "lattice thermal conductivity", "of": {"temperature_K": 300}, "method": {"name": "the phonons' Boltzmann equation with three-phonon, four-phonon and isotope scattering but none by spins, and wave-like tunnelling between branches, on forces from r²SCAN+U+rVV10", "program": "The DFT code, phono3py 4.13 and FourPhonon 1.3, with our own scripts for the force constants", "known_error": "In our tests near 300 K, some in PBEsol, crystals that were too anharmonic for this method or had imaginary modes came out at 0.3 to 4 times the measured value."}, "notes": ["The crystal is taken as perfectly ordered, and any mixing of its elements on one kind of site, as in a solid solution, would usually lower the conductivity, and greatly if their masses differ widely.", "The forces are those of the ferromagnetic state that was calculated, at 0 K. Heat that the spins carry is left out, and so is their scattering of phonons. That scattering would lower the lattice's part, above all where the spins are disordered. In our test at 300 K, MnF₂, MnO and MnTe, and NiO and Fe₂O₃ with a U, came out at 0.7 to 1.4 times their measured conductivities, but Cr₂O₃ at 3.4 times.", "An element's sites are numbered in the order in which the structure lists them.", "Wavevectors q are in the reciprocal axes of the conventional cell.", "The values leave out spin–orbit coupling.", "The remaining notes are on the crystal's structure and ground state.", "In our tests on five chlorides and bromides, the gap in r²SCAN with a U was up to 1.5 eV too narrow. We have tested no fluoride, whose gap may be several eV too narrow.", "r²SCAN+U+rVV10 can choose the wrong magnetic order, or give one to a crystal that really has none."], "caution": "Some of these results are doubtful; see the notes after them.", "structure": {"cell": {"a": 4.821, "b": 5.713, "c": 5.623, "alpha": 114.36, "beta": 88.95, "gamma": 91.22}, "sites": [["In", "1a", 0, 0, 0], ["Sn", "1a", 0.4684, 0.331, 0.6518], ["V", "1a", 0.5683, 0.6702, 0.3449], ["F", "1a", 0.2888, 0.8154, 0.2246], ["F", "1a", 0.3854, 0.7736, 0.6814], ["F", "1a", 0.3785, 0.3293, 0.2545], ["F", "1a", 0.7585, 0.0163, 0.4694], ["F", "1a", 0.7595, 0.5447, 0.016], ["F", "1a", 0.808, 0.5083, 0.514]], "relaxed_in": "r²SCAN+U+rVV10 (U = 1 eV on V)", "starting_structure": "a calculated one from the Alexandria database"}, "values": {"conductivity_W_per_m_K": null}, "ground_state": {"method": "r²SCAN+U+rVV10", "program": "dft", "energy_above_hull_meV_per_atom": 80, "magnetic_order": "ferromagnetic", "kind_of_order_is_decided_in_this_method": false}, "notes_on_the_results": {"notes": ["The conductivity isn't settled, since at 300 K the calculated widths of its phonons are on average 9.7% of their frequencies, and we trust this perturbation theory only up to 8%. The fitted force constants give no imaginary phonon.", "Much of the heat would pass by tunnelling between modes, which this method overestimates in a crystal of weakly bound layers, chains or molecules. The solution itself came to 0.79 W/(m K), as a mean over directions. That and the figures below may be far off, and count as no values. In our tests, crystals that were too anharmonic mostly came out at 0.4 to 0.9 times their measured conductivities, but CuI at 4 times. The force constants were fitted to the forces in 296 randomly displaced supercells, with Born charges found by perturbation theory with PBEsol+U, on the crystal as relaxed in that, with a U of 2.4 eV on V.", "By direction, the solution came to 0.55 W/(m K) along a, 0.98 along b and 0.90 along c, and its principal values are 0.55, 0.80 and 1.01. The lowest lies 2° from the normal to b and c. The lowest isn't settled, since much of it is tunnelling between modes, which this method overestimates across weakly bound layers or chains.", "The heat capacity is 2.33 MJ/(m³ K). In displacements as large as classical thermal motion's, the cubic forces are 22% of the harmonic ones. The strongest bonds set that figure, which says little of a loosely held atom. Over all the modes, most of which carry little heat, the phonons' widths are on average 9.7% of their frequencies. Four-phonon collisions make 22% of the scattering of those that carry the heat.", "Half of the heat is carried by phonons below 35 cm⁻¹, and nine tenths below 300, in a spectrum that reaches 589. Half is carried by free paths of over 4.1 nm, in modes that hold 1.2% of the heat capacity. Half is carried by phonons that are faster than 1.6 km/s, and half by those that live longer than 2.4 ps. These medians follow whichever modes still carry the heat, so more scattering can raise them.", "By frequency, in steps of 50 cm⁻¹ from zero, the shares of the heat are 68, 12, 3, 2, 2, 2, 1, 1, 1 and 2%, with 5% above 500. By branch, counted from the lowest at each wavevector, the first 6 carry 21, 24, 27, 2, 2 and 2%, and the other 21 together 21%.", "These are the 8 modes with the largest shares of the heat on this mesh of 1,089 wavevectors, each with its number of equivalent wavevectors, its frequency, speed and lifetime, and their joint share: branch 3 at q = (0, 1/9, 0), ×2, 26 cm⁻¹, 3.7 km/s, 11 ps, 3.2%; branch 3 at q = (0, 0, 1/11), ×2, 20 cm⁻¹, 3.4 km/s, 12 ps, 2.5%; branch 3 at q = (1/11, 0, 0), ×2, 15 cm⁻¹, 2.4 km/s, 16 ps, 2.1%; branch 3 at q = (0, 1/9, −1/11), ×2, 26 cm⁻¹, 3.6 km/s, 6.6 ps, 1.9%; branch 2 at q = (0, 1/9, −1/11), ×2, 15 cm⁻¹, 2.1 km/s, 16 ps, 1.6%; branch 3 at q = (1/11, −1/9, 0), ×2, 30 cm⁻¹, 3.1 km/s, 6.1 ps, 1.1%; branch 2 at q = (1/11, 0, 0), ×2, 11 cm⁻¹, 1.8 km/s, 16 ps, 1.1%; branch 2 at q = (0, 0, 1/11), ×2, 10 cm⁻¹, 1.9 km/s, 14 ps, 1.0%. The modes nearest Γ also stand for the longer waves that the mesh misses, so their shares, and those of the lowest frequencies, depend on the mesh. The four-phonon rates are sampled at random, so the lifetime and share of a mode that is scattered mostly that way can be far off.", "It would be 19% higher without four-phonon scattering, the same with one isotope of each element, and the same by relaxation times, which treat every collision as resisting the flow. Tunnelling between modes gives 41% of it, or 0.32 W/(m K), which is left out of the shares of the heat above. Our own correction for the longest sound waves, which phono3py's mesh samples poorly, gives 7% of the conductivity. In grains of 100 nm, whose walls scatter every phonon, it is 0.74 W/(m K), or 94% as much. That includes 0.32 W/(m K) of tunnelling, which was calculated again with the walls' scattering added to the modes' widths. Of the heat in those grains, tunnelling aside, half is carried below 37 cm⁻¹ and nine tenths below 316, and the lowest three branches carry 70%. Tunnelling isn't calculated again for the mean values without four-phonon scattering and with one isotope of each element, but is held at 0.32 W/(m K).", "By the fitted force constants, the lowest optical mode at Γ is 61 cm⁻¹, with 55% of its kinetic energy on In and 31% on F (11% on F1); and the lowest mode of the waves that double the cell, at q = (1/2, 0, 1/2), is 34 cm⁻¹, with 51% of its kinetic energy on In, 29% on Sn and 15% on F. Under 40 cm⁻¹ the fit can be off by tens of cm⁻¹, and can hide a weak instability. A mode can be low because its atoms are heavy, so these shares needn't show which atom is held most loosely.", "At 300 K its phonons are strongly damped. Heat then also shifts their frequencies, which is left out, and can change the value by a third or more.", "A separate calculation of its harmonic spectrum, by frozen waves, found no imaginary mode at its own wavevectors.", "The remaining notes are on the crystal's structure and ground state.", "The crystal's relaxation moved far from the starting structure.", "The magnetic order is undecided, since the lowest states are too close to rank with confidence.", "The gap depends on the order: in r²SCAN+U+rVV10 and on the same k-points, another state, with opposed spins and no net moment, has a gap that is 0.08 eV wider."]}, "run_times": {"this_property": ["Drawing of randomly displaced supercells: 2 s on 4 vCPUs (Intel Xeon).", "r²SCAN+U+rVV10 single point, 300 runs (spin-polarised): from 12 s (27 atoms, 18 k-points) to 89 s (36 atoms, 12 k-points) on 16 vCPUs, summing to 2.9 h.", "PBEsol+U single point, 4 runs (9 atoms, spin-polarised): from 11 s (36 k-points, light settings) to 16 s (64 k-points) on 4 vCPUs (AMD EPYC), summing to 53 s.", "PBEsol+U search for the lowest filling of the orbitals, 2 runs (9 atoms, 3×3×3 k-mesh, spin-polarised, light settings): 13 to 39 s each on 4 vCPUs (AMD EPYC).", "PBEsol+U relaxation, 3 runs (9 atoms, spin-polarised): from 11 s (64 k-points, 2 steps) to 24 s (64 k-points, 11 steps) on 16 vCPUs (AMD EPYC), summing to 55 s.", "PBEsol+U single point with band energies, 3 runs (9 atoms, 280 k-points, spin-polarised): from 16 s (bands at 15 k-points) to 25 s (bands at 205 k-points) on 16 vCPUs (AMD EPYC), summing to 60 s.", "PBEsol+U DFPT permittivity and Born charges with their ground state (9 atoms, 120 k-points, further k-points of its own for the field's response, spin-polarised): 90 s on 16 vCPUs (AMD EPYC).", "phono3py and FourPhonon, phonon Boltzmann transport with three-phonon scattering and randomly sampled four-phonon processes, after a fit of force constants to given forces (9 atoms, 1,089 three-phonon q-points): 17 min on 16 vCPUs (AMD EPYC).", "Together these used 52 vCPU-hours."]}}